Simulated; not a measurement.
{"formula": "RhIrZnGe", "space_group": "F-43m", "property": "optical response and colour of a metal", "method": {"name": "r²SCAN", "program": "dft", "known_error": "In our tests on 21 metals, its reflectance near 633 nm missed the measured one by 4 percentage points in the median, but by 19 to 28 in copper, TiN and AuAl₂, and in an earlier test by 38 in VN."}, "notes": ["The spectrum is that of independent particles, without local fields or spin–orbit coupling. The free electrons' damping isn't calculated, but taken as 0.1 eV. The transitions between bands are smeared by 0.1 eV, and their lifetimes, which would smooth peaks and dips, are left out.", "A reflectance is a flat surface's at normal incidence, and the colour is that of its mirror reflection in daylight. They and ε are means over polarisations. The film is free-standing and has that mean ε, and the sunlight is AM1.5G. The sphere is far smaller than the wavelength, and a value for a range is a mean over photon energy.", "The lowest plasmon is taken as the first energy at which ε₁ rises through zero with an ε₂ under 2, or under 5 if that zero is sharp. The strongest peak of energy loss can lie far higher. Over 8 eV ε₁ often grazes zero, so the plasmon can be many eV wide, and another zero could have counted. Its energy hasn't been tested against measurement."], "values": {"unscreened_plasma_energy_of_free_electrons_eV": 4.89, "lowest_plasmon_eV": 19.59, "interband_onset_eV": null, "reflectance_percent": {"450 nm": 51, "550 nm": 50, "633 nm": 49, "650 nm": 50}, "permittivity_at_633_nm": {"ε1": 4.0, "ε2": 19}, "interband_ε2": {"0.5 eV": 30, "0.75 eV": 34, "1 eV": 29, "1.25 eV": 22, "1.5 eV": 19, "2 eV": 18, "3 eV": 14, "5 eV": 7.5}, "colour_CIELAB": {"L*": 76, "a*": -2, "b*": 0, "C*": 2}, "sunlight_absorbed_by_an_opaque_piece_percent": 45, "daylight_through_a_10_nm_film_percent": 23, "absorption_of_a_small_sphere_in_water_um2_per_um3": {"400 to 700 nm": 14, "700 to 1350 nm": 6.2}, "mean_interband_ε2_from_800_to_2500_nm": 27}, "structure": {"cell": {"a": 6.019}, "sites": [["Rh", "4a", 0, 0, 0], ["Ir", "4b", 0.5, 0.5, 0.5], ["Zn", "4c", 0.25, 0.25, 0.25], ["Ge", "4d", 0.75, 0.75, 0.75]], "relaxed_in": "r²SCAN", "starting_structure": "a calculated one from the Alexandria database"}, "ground_state": {"method": "r²SCAN", "program": "dft", "energy_above_hull_meV_per_atom": 74, "magnetic_order": "none"}, "notes_on_the_results": {"notes": ["The mean ε₁ first rises through zero at 1.40 eV, but with an ε₂ of 20 that is too damped to count as a plasmon. The lowest zero that is sharp, or has little loss, is the plasmon at 19.59 eV.", "Up to 8 eV, the mean ε₂ of the transitions between bands has local peaks of 33 at 0.7 eV and 11 at 6.8 eV. It is already over 1 at 0.3 eV, the lowest energy that is looked at, so no onset is given. A clear window, in which it stays under 1 just above the plasmon, is looked for only where the plasmon lies under 5 eV.", "The absorption of a small sphere of it in water has no strong, clear peak between 0.5 and 5 eV, but rises to 47 μm² per μm³ by 5 eV. The sphere's plasmon needs ε₁ near −3.5 and a small ε₂."]}, "run_times": {"this_property": ["r²SCAN single point with independent-particle optics (4 atoms, 10×10×10 k-mesh, 59 bands, k·p interpolation between the k-points): 36 s on 4 vCPUs (AMD EPYC)."]}}